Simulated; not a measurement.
{"formula": "HgCr2S4", "space_group": "Fd-3m", "property": "the paramagnet's gap, local moments and mass enhancement, from its d electrons' repulsion", "method": {"name": "DFT+DMFT, starting from the crystal as relaxed in r²SCAN", "program": "w2dynamics 1.1.5; Quantum ESPRESSO 7.5; TRIQS 4.0.2", "settings": {"double_counting": "following", "bands": "pbesol", "kelvin": 600, "anion_u": true}, "run_in": "PBEsol+DMFT at 600 K", "by_quantity": ["band gap: PBEsol+DMFT at 600 K, paramagnetic"], "in_general": "Dynamical mean-field theory solves open d shells' density–density repulsion by quantum Monte Carlo, without magnetic order, spin–orbit coupling or correlations between atoms. It starts from DFT, with a fixed U lowering anions' p levels. U is from linear response (±0.5 eV), and J 70% of the atom's. Gaps are mostly within 1 eV of measurement (Fe₂O₃'s is nearly doubled), γ within about threefold. Some Mott insulators stay metallic. This calculation starts from PBEsol's bands. In our tests its gaps on r²SCAN's and PBEsol's bands differed by up to about 0.8 eV, either way. On r²SCAN's its γ was lower in 9 of 10 metals, typically by 15%, and so further below measurement in 8. On r²SCAN's bands over a third of the high-spin oxides of Mn, Fe and Co didn't settle, and so got no values. On PBEsol's, the fluoride MnF₂'s gap is 2 to 4 eV too narrow. Quantum ESPRESSO gives the bands and U. TRIQS gives the orbitals and lattice sums, and w2dynamics the Monte Carlo, which TRIQS repeats. Our own scripts run the loop, fit the self-energy, and derive gaps, masses and γ.", "caveats": ["A broad band may give none, though it holds many states. The gap is found from a self-energy that is continued from imaginary frequencies, so gaps that differ by under about 0.4 eV may differ only by noise.", "Hund's coupling, the double counting and the use of a U on anions were chosen here to suit measured gaps, masses and heat capacities, perhaps including this crystal's."]}, "notes": ["DFT+DMFT of the paramagnet at 600 K, by w2dynamics and TRIQS on Quantum ESPRESSO's PBEsol bands without spin. The p levels are lowered by a fixed U, from linear response in other compounds: 3 eV on S. The d shells have U from linear response and J at 70% of the free atom's: 4.5 and 0.70 eV for Cr."], "structure": {"origin_choice": 2, "cell": {"a": 10.295}, "sites": [["Hg", "8a", 0.125, 0.125, 0.125], ["Cr", "16d", 0.5, 0.5, 0.5], ["S", "32e", 0.2658, 0.2658, 0.2658]], "relaxed_in": "r²SCAN", "starting_structure": "a calculated one from the Materials Project"}, "values": {"paramagnet's_state_by_DMFT_(insulator_semimetal_bad_metal_damped_metal_or_Fermi_liquid)": "insulator", "paramagnet's_gap_by_DMFT_in_eV": 1.3, "magnetic_ions'_share_of_the_states_at_the_poorer_edge_of_the_gap_by_DMFT_taken_as_0_if_there_is_no_gap_or_a_wide_band_sets_it_in_%": 38, "mass_enhancement_by_DMFT": null, "electronic_heat_capacity_coefficient_γ_by_DMFT_per_formula_unit_in_mJ/(mol_K²)": null, "paramagnet's_largest_lasting_local_moment_along_one_axis_by_DMFT_in_μB": 3.1, "largest_instantaneous_local_moment_along_one_axis_by_DMFT_in_μB": 3.33}, "notes_on_the_results": {"notes": ["The paramagnet is an insulator, with a gap of 1.3 eV, where the bands have none. In their nearest 0.5 eV, the main bodies of states are 38% Cr d on the filled side and 68% Cr d on the empty one.", "Cr's d shell holds 4.51 electrons with its share of the bonds (4.76 in the bands), and that number fluctuates by ±0.82. Electrons in each orbital, lowest level first: t₂g 1.04; t₂g 1.04 × 2; eg 0.69 × 2.", "Cr's moment is 3.33 μB at any instant, as a root mean square along one axis, and 3.12 μB of that lasts rather than being screened. Its d states peak at about −1.4 and +1.5 eV from the middle of the gap. Peaks that lie over 1 eV away are rough, and may merge. A broad band may give none, though it holds many states. The gap is found from a self-energy that is continued from imaginary frequencies, so gaps that differ by under about 0.4 eV may differ only by noise."]}, "run_times": {"this_calculation": ["Quantum ESPRESSO, DFPT@PBEsol linear-response Hubbard U with its ground state (14 atoms, 1 perturbed atom, coarse k- and q-meshes): 2.0 min on 16 vCPUs (Intel Xeon)."]}}